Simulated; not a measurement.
{"step": "Al(CH3CH(CH2)CH3)2(Me-amd)* → Al(CH3CH(CH2)CH3)2* + Me-amd*", "abbreviations": {"CH3CH(CH2)CH3": "isobutyl, C4H9", "Me-amd": "N,N'-dimethylacetamidinate, C4H9N2"}, "face": "CoAl(110)", "about": "Part of a network of reactions for the thermal atomic layer deposition of CoAl on itself. The slab was cut from the crystal at rev-vdW-DF2's lattice (a = 2.839 Å), and is 6.2 Å thick, with its lowest 50% of atoms held and Al and Co outermost. It's the face that NiAl and RhAl have lowest in rev-vdW-DF2, and its surface energy is 5% above that of CoAl's own lowest, (210), at the middle of the film's range of chemical potentials. In rev-vdW-DF2's tests of this slab with Cl, CO and an adatom, a finer k-mesh than the energies' moved an energy of adsorption by up to 0.02 eV (0.8%), a wider cell (where the site was the same) by 0.006 eV (0.3%), and more held layers by 0.04 eV (1.9%), where the percentages are of those energies' mean size. The clean slab has no moment in rev-vdW-DF2, but r²SCAN+rVV10 has a magnetic state that is 41 meV an atom lower, which isn't used.", "method": "Plane-wave PAW DFT in our DFT code. rev-vdW-DF2 made the structures and vibrations, from starts that learned potentials proposed, and r²SCAN+rVV10, optB88-vdW and RPBE are single points on those structures. optB88-vdW is close kin to rev-vdW-DF2, so their agreement shows little, and RPBE has no dispersion, so it binds large fragments too weakly. A star marks what is adsorbed. Each fragment is alone in its cell on a clean face, where a film that grows is crowded and rough. Energies are electronic, with no zero-point energy unless they say so. The slab is Al56Co56, with its lowest 56 atoms held, in a cell of 1.60 nm² by 25 Å, with a dipole correction. Its k-mesh is 2×2 shifted for structures and 2×2 shifted for energies, which are extrapolated from a Gaussian smearing of 0.2 eV. Each energy had a search for lower electronic states. rev-vdW-DF2's also tested for a magnet, and the other methods have spin only where it found one. Wavenumbers are with the slab held still, so by the reduced mass the stretch of a bond to one of its atoms is too low, by up to about half where that atom is much the lighter. Reactants and products are each at their lowest found, and apart, from runs that aren't among those timed here. Free molecules and solids were relaxed in rev-vdW-DF2 too, in cells and meshes of their own, and each method has one cutoff for them and the slab. Atoms count as bonded within 1.22 times the sum of their covalent radii plus 0.1 Å, and hollows of different stacking aren't told apart.", "search": "The learned potential PET-MAD began 32 scans, and refined the lowest, which it also tried at 24 other places. Another learned potential climbed from 32 copies of the lowest tops. DFT tried 3 of the lowest paths, and a lower one may exist. Moves between sites and conformers are taken to be faster than the step. One calculator jumped between all these structures, which is the likely cause of any warning on its trajectory's energy.", "known_errors": ["Against 15 barriers of small molecules on Ru, Rh, Ir and NiAl, derived from measurements (three are those of functionals that match molecular beams, one of them RPBE), the mean absolute error was 0.41 eV (46% of the mean size) in rev-vdW-DF2, 0.50 (55%) in r²SCAN+rVV10, 0.35 (39%) in optB88-vdW and 0.16 (18%) in RPBE. On average rev-vdW-DF2 put the 7 from the gas 0.56 eV (77%) too low, the 5 splittings on the surface 0.29 eV (31%) too low and the 3 recombinations 0.28 eV (22%) too high. In rev-vdW-DF2, 29 differences between them of over 0.2 eV (0.87 on average) were 58% off, and 86% had the right sign. So rev-vdW-DF2 missed our pass mark (0.2 eV and 25%, with differences under 50% off and 85% right in sign). RPBE met it. Trends between faces are barely tested. No measured case had a halogen, a precursor or a large ligand, or was on Mo or a silicide.", "In all 26 whole reactions that were checked against tabulated enthalpies (of metal halides, carbonyls and RuO₄), all four methods put the way from the gaseous precursor to the film too far uphill, by a mean 1.6 to 1.9 eV a molecule (47% to 57% of the mean size). Their spread doesn't show this error, and how it's shared among the steps is unknown.", "A random 162 steps were searched again on PET-MAD alone, about three times as hard and from another seed. In rev-vdW-DF2 its top was over 0.1 eV lower (about 14% of a typical barrier) in 24, and that much higher in 11. Only 10 of the lower ones were converged saddles that lead to the products, and those were at most 0.5 eV lower.", "As a test of the program alone, VASP made r²SCAN+rVV10 single points on the same structures for 1099 steps of smaller fragments without spin. Its barriers differed from our DFT code's by a mean 0.004 eV (0.6% of their mean size), and by at most 0.03."], "outcome": "The top is a saddle that was converged on DFT's forces, with a negative curvature along its mode. DFT relaxations from its two sides gave the structures before and after it. Those could stop at 0.05 eV/Å, so either may be a shelf and no true minimum.", "top_above_the_reactants_eV": {"rev-vdW-DF2": 0.14, "r²SCAN+rVV10": 0.12, "optB88-vdW": 0.13, "RPBE": 0.1, "range": "0.04 eV, 33% of their mean size (0.02 eV without RPBE)"}, "top_above_the_free_molecule_eV": {"rev-vdW-DF2": -1.98, "r²SCAN+rVV10": -2.29, "optB88-vdW": -2.02, "RPBE": 0.71, "range": "3.00 eV, 171% of their mean size (0.31 eV without RPBE)", "signs": "differ, but only by RPBE's"}, "reaction_energy_eV": {"rev-vdW-DF2": -0.34, "r²SCAN+rVV10": -0.45, "optB88-vdW": -0.27, "RPBE": -0.6, "range": "0.33 eV, 80% of their mean size (0.18 eV without RPBE)", "signs": "agree"}, "rates": {"about": "By transition-state theory, at kT/h over the highest in free energy of the top and the two sides, with no tunnelling, diffusion or count of equivalent paths. Where two fragments meet, a constant is per site, and is to be multiplied by both coverages. The adsorbate's atoms vibrate harmonically on a rigid slab, with imaginary modes and those under 50 cm⁻¹ raised to that, which understates the entropy of what is loosely bound.", "°C": [200, 300, 400], "forward": {"rev-vdW-DF2_zero_point_change_to_the_top_eV": 0.0, "rev-vdW-DF2_prefactor_over_the_top_at_300_°C_per_s": "6.1e+12", "log10_rate_constant_per_s": {"rev-vdW-DF2": [11.3, 11.6, 11.8], "r²SCAN+rVV10": [11.5, 11.7, 11.9], "optB88-vdW": [11.3, 11.6, 11.8], "RPBE": [11.6, 11.9, 12.0], "range": [0.3, 0.3, 0.2], "range_without_RPBE": [0.2, 0.1, 0.1]}}, "backward": {"rev-vdW-DF2_zero_point_change_to_the_top_eV": 0.03, "rev-vdW-DF2_prefactor_over_the_top_at_300_°C_per_s": "5.4e+11", "log10_rate_constant_per_s": {"rev-vdW-DF2": [6.2, 7.2, 7.8], "r²SCAN+rVV10": [5.4, 6.5, 7.2], "optB88-vdW": [7.0, 7.8, 8.4], "RPBE": [3.9, 5.3, 6.2], "range": [3.1, 2.5, 2.2], "range_without_RPBE": [1.6, 1.3, 1.2]}}, "from_the_gas": {"about": "Of an ideal gas that is trapped at every collision, and then either leaves or takes this step, on 15 sites a nm².", "collisions_per_site_and_s_at_10_Pa": [5400.0, 4900.0, 4500.0], "log10_chance_per_collision": {"rev-vdW-DF2": [0.0, 0.0, 0.0], "r²SCAN+rVV10": [0.0, 0.0, 0.0], "optB88-vdW": [0.0, 0.0, 0.0], "RPBE": [-16.2, -14.9, -13.9], "range": [16.2, 14.9, 13.9], "range_without_RPBE": [0.0, 0.0, 0.0]}}}, "in_rev-vdW-DF2": {"apart": {"Al(CH3CH(CH2)CH3)2(Me-amd)*": "Al to 1 Al and 1 Co; N to 1 Co; N to 1 Al", "Al(CH3CH(CH2)CH3)2*": "Al to 1 Co", "Me-amd*": "N to 1 Co (×2)"}, "along_the_path": {"before": {"eV_against_the_top_on_the_structures_mesh": -0.05, "parting_Al1–N38_Å": 2.18, "bonded": "Al to 1 Al and 2 Co; N to 1 Al; N to 1 Co"}, "top": {"eV_against_the_top_on_the_structures_mesh": 0.0, "parting_Al1–N38_Å": 2.71, "bonded": "Al to 1 Al and 1 Co; N to 1 Al; N to 1 Co"}, "after": {"eV_against_the_top_on_the_structures_mesh": -0.06, "parting_Al1–N38_Å": 3.41, "bonded": "Al to 2 Al and 1 Co; N to 1 Al and 1 Co; N to 1 Co"}}, "at_the_top": {"bonds_to_the_slab_Å": {"Al1–Co(s)": [2.38], "Al1–Al(s)": [2.85], "N32–Al(s)": [1.96], "N38–Co(s)": [2.02]}, "own_bonds_Å": {"Al1–C2": 2.05, "C2–C5": 1.53, "C5–H6": 1.15, "C5–C7": 1.53, "C5–C11": 1.52, "Al1–C15": 2.01, "C15–C18": 1.53, "C18–C20": 1.53, "C18–C24": 1.53, "C28–N32": 1.47, "N32–C33": 1.35, "C33–C34": 1.51, "C33–N38": 1.35, "N38–C39": 1.47}, "bader_charge_e": -0.26, "bader_charges_e": {"Al1": 2.0, "C2": -0.65, "C5": 0.07, "C7": 0.02, "C11": 0.02, "C15": -0.63, "C18": 0.08, "C20": 0.01, "C24": 0.03, "C28": 0.31, "N32": -1.34, "C33": 0.94, "C34": 0.01, "N38": -1.15, "C39": 0.31}, "work_function_eV": {"clean": 5.01, "with_it": 4.12}, "d_band_centre_of_the_bonded_atoms_when_clean_eV": -0.72, "largest_move_of_a_slab_atom_Å": 0.23, "wavenumbers_cm-1": "47i 37 46 55 69 75 91 95 104 116 122 131 136 166 167 189 201 205 217 225 238 240 243 268 273 285 288 322 324 346 362 377 383 416 420 428 525 551 575 584 602 614 651 799 802 809 877 890 926 930 937 940 949 968 991 999 1015 1035 1040 1072 1082 1094 1116 1120 1131 1133 1141 1148 1165 1180 1221 1247 1280 1295 1335 1338 1345 1350 1357 1358 1366 1376 1384 1392 1398 1410 1414 1419 1422 1424 1428 1432 1438 1441 1444 1444 1445 1448 1468 2386 2793 2830 2857 2866 2886 2891 2910 2911 2914 2924 2930 2934 2948 2948 2970 2971 2975 2982 2985 2986 2988 2989 2993 3007 3027 3060", "structure_Å": "Al1 0.00 0.00 2.11; C2 -1.56 1.07 2.90; H3 -1.58 0.72 3.95; H4 -2.55 0.80 2.49; C5 -1.47 2.60 2.89; H6 -1.49 2.93 1.80; C7 -2.67 3.26 3.56; H8 -3.61 2.93 3.08; H9 -2.62 4.36 3.49; H10 -2.72 2.98 4.62; C11 -0.16 3.12 3.47; H12 0.72 2.72 2.94; H13 -0.06 2.84 4.53; H14 -0.10 4.22 3.40; C15 1.20 -0.43 3.67; H16 0.91 0.31 4.44; H17 0.87 -1.40 4.09; C18 2.73 -0.42 3.53; H19 3.01 -1.01 2.63; C20 3.25 1.00 3.33; H21 2.82 1.46 2.41; H22 4.34 1.02 3.22; H23 2.97 1.64 4.18; C24 3.43 -1.07 4.73; H25 3.10 -2.10 4.89; H26 4.53 -1.08 4.59; H27 3.21 -0.50 5.65; C28 1.70 -3.78 2.60; H29 2.62 -3.54 2.03; H30 1.66 -4.88 2.71; H31 1.79 -3.31 3.59; N32 0.55 -3.25 1.85; C33 -0.60 -3.05 2.53; C34 -0.86 -3.77 3.82; H35 -0.79 -3.10 4.69; H36 -1.86 -4.21 3.82; H37 -0.13 -4.58 3.96; N38 -1.53 -2.23 1.99; C39 -2.77 -2.08 2.78; H40 -3.44 -2.94 2.62; H41 -2.55 -1.97 3.85; H42 -3.29 -1.18 2.46; Al(s) -1.65 0.75 -0.08; Co(s) 0.69 -0.03 -0.16; Al(s) 0.73 -2.48 0.06; Co(s) -1.66 -1.74 0.03"}}, "notes": ["Whatever has over nine atoms other than H is in a wider cell than the rest. Each energy is taken against its own cell's clean slab.", "In RPBE the reactant lies above the free molecule at this structure, so that method's rates here mean little.", "No barrier was sought between the gas and its adsorbed state."], "doubts": ["Some of these results are doubtful; see the notes after them."], "notes_on_the_results": {"doubts": ["Al(CH3CH(CH2)CH3)2(Me-amd)* had the program's warning on its electronic state: unconfirmed nonmagnetic state."]}, "run_times": ["a search for a fragment's poses with the learned potential PET-MAD (154 atoms): 1,377 s on 16 vCPUs (AMD EPYC).", "a search for a step's saddles with the learned potential PET-MAD (154 atoms): 1,218 s on 16 vCPUs (Intel Xeon).", "rev-vdW-DF2 search for a saddle and its ends in our DFT code, with the learned potential PET-MAD choosing the steps, 2 runs (154 atoms): 644 to 979 s each on 16 vCPUs (AMD EPYC, Intel Xeon).", "rev-vdW-DF2 relaxation of a slab in our DFT code (112 atoms): 90 s on 16 vCPUs (AMD EPYC).", "rev-vdW-DF2 single point on a slab in our DFT code, with a search for lower electronic states, 3 runs (112 to 154 atoms): 39 to 1,144 s each on 16 vCPUs (AMD EPYC).", "r²SCAN+rVV10 single point on a slab in our DFT code, with a search for lower electronic states, 2 runs (112 to 154 atoms): 229 to 230 s each on 16 vCPUs (AMD EPYC).", "optB88-vdW single point on a slab in our DFT code, with a search for lower electronic states, 2 runs (112 to 154 atoms): 59 to 111 s each on 16 vCPUs (AMD EPYC, Intel Xeon).", "RPBE single point on a slab in our DFT code, with a search for lower electronic states, 2 runs (112 to 154 atoms): 37 to 47 s each on 16 vCPUs (AMD EPYC).", "searches for saddles and their ends with a learned potential, and not DFT (154 atoms): 48 s on one shared H100.", "rev-vdW-DF2 force constants of an adsorbate by finite differences in our DFT code, 7 runs (154 atoms): 826 to 1,959 s each on 16 vCPUs (AMD EPYC, Intel Xeon)."]}